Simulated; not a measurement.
{"formula": "Cu3V2O8", "space_group": "P-1", "property": "surface energy and band edges", "of": {"face": "(0 1 0)", "termination": "half a plane of Cu, with O at 0.66 Å beneath it as cut"}, "method": {"name": "r²SCAN on a slab, with HSE06 for the band edges that are marked so", "program": "dft", "known_error": "Magnets with a gap are untested, and on ten faces of other crystals ionisation energies were on average 0.8 eV too low in r²SCAN and 0.4 eV off in HSE06, and up to 1.7 and 1.1 too low."}, "notes": ["The slab was started in the crystal's magnetic order, and no other was tried at the face.", "The band edges are the crystal's own, and leave out the face's states in the gap.", "The moments are sizes, for each element's outermost atoms, however deep those lie. Each is within a sphere whose radius is about 0.4 of its atom's shortest bond, so a change in that bond at the face changes the value by that alone.", "The cut leaves half of one plane on each side, and a face that ends in a whole plane can have very different values.", "The cut breaks 12.1 Cu–O (1.90 to 1.96 Å) bonds per nm², for the two new faces together.", "The slab's atoms weren't shaken in DFT, so any distortion that orders the orbitals at the face may have been missed. In our tests with a U on six faces whose ions have a choice of orbitals, shaking lowered two surface energies, by 12 and 23%.", "The slab is bare and stoichiometric. A learned potential (PET-OMat) chose its cut and starting positions, from which r²SCAN relaxed it, with its middle held. A reconstruction may have been missed.", "The remaining notes are on the crystal's structure and ground state.", "r²SCAN can choose the wrong magnetic order, or give one to a crystal that really has none."], "caution": "Some of these results are doubtful; see the notes after them.", "values": {"surface_energy_J_per_m2": 0.79, "ionisation_energy_eV": 6.92, "electron_affinity_eV": 5.79, "ionisation_energy_hse06_eV": 8.01, "electron_affinity_hse06_eV": 4.69, "gap_at_face_eV": 0.41, "filled_surface_states_above_valence_top_eV": 0.23, "empty_surface_states_below_conduction_bottom_eV": 0.49, "tensile_surface_stress_averaged_over_directions_N_per_m": -0.1, "outer_atoms_move_out_from_slab_middle_A": {"Cu": -1.06}, "moment_within_spheres_of_topmost_atoms_μB": {"Cu": 0.55}, "their_moment_within_spheres_in_the_crystal_μB": {"Cu": 0.62}}, "structure": {"cell": {"a": 5.078, "b": 5.416, "c": 6.501, "alpha": 69.47, "beta": 87.89, "gamma": 68.83}, "sites": [["Cu", "1a", 0, 0, 0], ["Cu", "2i", 0.2638, 0.1873, 0.3289], ["V", "2i", 0.3667, 0.3421, 0.7853], ["O", "2i", 0.1373, 0.6696, 0.6519], ["O", "2i", 0.2282, 0.1975, 0.0325], ["O", "2i", 0.3105, 0.6444, 0.167], ["O", "2i", 0.3796, 0.1396, 0.6221]], "relaxed_in": "r²SCAN", "starting_structure": "a measured one from the Crystallography Open Database", "slab": {"atoms": 130, "thickness_A": 23.5, "surface_cell": {"a": 6.5, "b": 10.16, "gamma": 87.9}}}, "ground_state": {"method": "r²SCAN", "program": "dft", "energy_above_hull_meV_per_atom": 7, "magnetic_order": "antiferromagnetic"}, "notes_on_the_results": {"notes": ["Relaxing moves Cu atoms by up to 1.2 Å, so the values are of a face that has rearranged, and may no longer end as it was cut.", "Another cut of this face gives 0.8 J/m².", "The remaining notes are on the crystal's structure and ground state.", "Another structure of this formula, a measured one (COD 9015127) in space group P2_1/c, lies 5 meV per atom below the crystal.", "Without a U, the gap in r²SCAN of a compound with moments on an open d shell can be several times too narrow."]}, "run_times": {"this_property": ["The learned potential PET-OMat, first guess at the structure, which DFT may not use (26 atoms): 10 s on 4 vCPUs (Intel Xeon).", "The learned potential PET-OMat, screening and relaxations of candidate slabs, 4 runs: from 84 s (at most 96 atoms, 1 face) to 7.0 min (at most 198 atoms, 6 faces) on 16 vCPUs, summing to 16 min.", "r²SCAN relaxation in a fixed cell, with its SCF unconverged (78 atoms, 6 k-points, spin-polarised, cell with vacuum): 5.5 min on 16 vCPUs (AMD EPYC).", "r²SCAN relaxation in a fixed cell (78 atoms, 6 k-points, spin-polarised, cell with vacuum, 8 steps): 28 min on 32 vCPUs (AMD EPYC).", "r²SCAN relaxation in a fixed cell, 7 runs (spin-polarised, cell with vacuum): from 7.0 min (52 atoms, 6 k-points, 7 steps) to 2.3 h (130 atoms, 12 k-points, 6 steps) on 16 vCPUs, summing to 6.9 h.", "r²SCAN single point, 15 runs (spin-polarised): from 31 s (52 atoms, 6 k-points, cell with vacuum) to 2.4 h (130 atoms, 15 k-points, cell with vacuum) on 16 vCPUs, summing to 5.2 h.", "r²SCAN single point with band energies, 5 runs (spin-polarised): from 10 s (26 atoms, 24 k-points, bands at 1 k-point) to 2.4 h (130 atoms, 15 k-points, bands at 17 k-points, cell with vacuum) on 16 vCPUs, summing to 4.1 h.", "HSE06 single point with band energies (26 atoms, 24 k-points, bands at 4 k-points, spin-polarised): 7.9 min on 16 vCPUs (Intel Xeon).", "HSE06 single point, with its SCF unconverged, 2 runs (78 atoms, 6 k-points, spin-polarised, cell with vacuum): 18 to 22 min each on 32 vCPUs.", "HSE06 single point, 3 runs (78 atoms, 6 k-points, spin-polarised, cell with vacuum): 81 min to 2.0 h each on 32 vCPUs (AMD EPYC), summing to 4.7 h.", "HSE06 single point (52 atoms, 6 k-points, spin-polarised, cell with vacuum): 27 min on 16 vCPUs (AMD EPYC).", "Together these used 460 vCPU-hours.", "These runs were for 4 cuts of its faces together."]}}